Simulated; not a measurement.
{"series": "Core levels after adsorption of the radicals CH3, NH2, OH and F on bare Ir(111)", "what_changes": "the element", "about": "These values are gathered from the members' own records, and the series may have further members that aren't given here. A pair of members is compared in the methods that have both. The methods disagree on it if two put it in opposite orders, each by more than any stated margin, and it's otherwise too close to tell if one is within that margin. Signs are counted likewise. A percentage is null where the mean size is within the margin. Agreement between methods doesn't show that they're right.", "quantities": [{"quantity": "shift from the substrate's own line, of a surface atom that the species has changed, in eV", "methods_and_checks": ["Plane-wave PAW DFT in VASP 6.6.1, as the difference of total energies with and without a core hole, corrected on a surface for the hole's periodic images. Each functional takes the same structure, which r²SCAN+rVV10 in our DFT code relaxed, mostly from a learned potential's proposal. Each element's binding energies are tied to one measured line, so the functionals' agreement on their size shows little, and it's their changes between members that test them. The runs have a frozen core, and on our test molecules r²SCAN's 2p shifts of Al, Si, P and S were on average 6 to 7% larger than all-electron PySCF's, by up to 0.6 eV, and some metals' were off by as large a share or more. A small shift whose initial- and final-state parts nearly cancel can be off by a larger one. A member with unlike atoms of an element gives the sort that its note names. Unless the quantity names an element, that atom can be of another element from one member to the next, as the one that binds comes first. Outside metals each face has its own zero, its vacuum level, so a change of binding energy between faces includes that of their potentials, and spectra wouldn't show it as it stands. Members can differ in their site and coverage, and their own records have the known errors."], "members": [{"member": "CH3", "note": "4f7/2 of surface Ir bonded to 9 Ir, and to C of the species", "r²SCAN": -0.32, "RPBE": -0.31, "PBEsol": -0.31}, {"member": "NH2", "note": "4f7/2 of surface Ir bonded to 9 Ir, and to N of the species", "r²SCAN": -0.16, "RPBE": -0.17, "PBEsol": -0.16}, {"member": "OH", "note": "4f7/2 of surface Ir bonded to 9 Ir, and to O of the species", "r²SCAN": -0.19, "RPBE": -0.19, "PBEsol": -0.18}, {"member": "F", "note": "4f7/2 of surface Ir bonded to 9 Ir, and to F of the species; its sort is unchecked against measurements", "r²SCAN": 0.13, "RPBE": 0.12, "PBEsol": 0.14}], "agreement": {"margin": 0.1, "all methods": {"on_each_member's_sign": {"agree": 4, "disagree": 0}, "on_each_pair's_order": {"agree": 5, "disagree": 0, "too_close_to_tell": 1}}, "RPBE against r²SCAN": {"on_each_member's_sign": {"agree": 4, "disagree": 0}, "on_each_pair's_order": {"agree": 5, "disagree": 0, "too_close_to_tell": 1}, "mean_difference": -0.0025, "mean_absolute_difference_as_percent_of_the_mean_size": 3.8, "mean_absolute_difference_in_changes_between_members_as_percent_of_their_mean_size": 5.1}, "PBEsol against r²SCAN": {"on_each_member's_sign": {"agree": 4, "disagree": 0}, "on_each_pair's_order": {"agree": 5, "disagree": 0, "too_close_to_tell": 1}, "mean_difference": 0.0075, "mean_absolute_difference_as_percent_of_the_mean_size": 3.8, "mean_absolute_difference_in_changes_between_members_as_percent_of_their_mean_size": 2.2}}}]}